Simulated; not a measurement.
{"formula": "CrPd12Sn3", "space_group": "P4/mmm", "property": "orbital make-up of the electronic states", "method": {"name": "r²SCAN, with Löwdin's projections of the states", "program": "our DFT code", "known_error": "In our tests on 61 crystals, our DFT code and VASP agreed within 0.05 eV on a centre and 1 point on a share nine times in ten, but another choice of orbitals often changes a share by 10 to 60% of itself, and typically moves a centre by 0.1 eV, or by 0.3 for an early metal's d and 0.7 for a metal's p."}, "notes": ["Our DFT code projects the states on free atoms' orbitals, made orthogonal by Löwdin's method, and our own script averages over energy, so counts and shares are approximate.", "A shell's centre is the mean energy of the middle 80% of its filled states, over all its element's atoms, and its marks are the means around their 10% and 90% points. Its count includes its share of the bonds, so a formally empty shell has one too.", "Energies are from the Fermi level, and states are counted down to −12 eV, or −17 for Cr 3d, Sn 5s and Sn 5p. A shell may have gaps between its marks, so its centre is a mean and needn't be a level. Weight in a distant band can pull a mark far out, and the centre too.", "Densities of states are of both spins, and are converged to about 5%, except beside narrow peaks and in dips. Those at the Fermi level are averaged over about 0.1 eV, so beside a steep edge they take in its tail.", "The rest of the states lies in shells that aren't named, such as most elements' outer s, or in no orbital, as between the atoms. Most metals' empty p shells aren't projected on, so their neighbours' counts and shares take in part of that weight.", "These states are calculated without spin–orbit coupling, which would split Sn 5p.", "The remaining notes are on the crystal's structure and ground state.", "r²SCAN puts the magnetic metals Cr, Fe and Co too low in energy beside many of their compounds, so one that has been made can seem unstable, most of all where that element is among its competing phases.", "r²SCAN can give a metal moments that are too large, or that the real one lacks, and can choose the wrong order."], "structure": {"cell": {"a": 3.989, "c": 15.805}, "sites": [["Cr", "1a", 0, 0, 0], ["Pd", "1c", 0.5, 0.5, 0], ["Pd", "1d", 0.5, 0.5, 0.5], ["Pd", "2h", 0.5, 0.5, 0.2464], ["Pd", "4i", 0, 0.5, 0.1202], ["Pd", "4i", 0, 0.5, 0.3729], ["Sn", "1b", 0, 0, 0.5], ["Sn", "2g", 0, 0, 0.2462]], "relaxed_in": "r²SCAN", "starting_structure": "a calculated one from the Alexandria database"}, "values": {"filled_shells": {"Cr 3d": {"electrons_per_atom": 4.8, "centre_eV": -1.83, "lower_mark_eV": -4.2, "upper_mark_eV": -0.3}, "Pd 4d": {"electrons_per_atom": 9.4, "centre_eV": -2.79, "lower_mark_eV": -4.7, "upper_mark_eV": -0.9}, "Sn 5s": {"electrons_per_atom": 1.4, "centre_eV": -7.7, "lower_mark_eV": -9.6, "upper_mark_eV": -1.0}, "Sn 5p": {"electrons_per_atom": 2.4, "centre_eV": -4.35, "lower_mark_eV": -5.9, "upper_mark_eV": -1.5}}, "states_at_the_fermi_level_per_eV_per_atom": 0.55, "mean_states_per_eV_per_atom_in_ranges_from_the_fermi_level": {"−1.5 to 0 eV": 1.14, "−0.3 to 0 eV": 0.64, "0 to 0.3 eV": 0.46, "0 to 1.5 eV": 0.36}, "shares_at_the_fermi_level_percent": {"Pd 4d": 60, "Cr 3d": 23, "Sn 5p": 8, "Sn 5s": 2, "the rest": 8}, "states_at_the_fermi_level_per_eV_per_atom_of_its_element": {"Cr 3d": 2.0, "Pd 4d": 0.44, "Sn 5s": 0.054, "Sn 5p": 0.22}}, "ground_state": {"method": "r²SCAN", "program": "our DFT code", "energy_above_hull_meV_per_atom": 15, "magnetic_order": "antiferromagnetic"}, "notes_on_the_results": {"notes": ["Within 1.5 eV of the Fermi level the density of states, per eV and atom and averaged over about 0.1 eV, is highest (1.92) at the lower end of that range. Within 1.5 eV of the Fermi level it is lowest (0.21) at +0.60 eV."]}, "run_times": {"this_property": ["Our DFT code, r²SCAN single point with density of states (32 atoms, 7×7×7 k-mesh, 12×12×12 k-mesh for the density of states, spin-polarised): 6.9 min on 16 vCPUs (AMD EPYC)."]}}